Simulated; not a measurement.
{"formula": "Ti4Ta2C3S3", "space_group": "C2/c", "property": "plasma frequency and Fermi velocity", "method": {"name": "r²SCAN", "program": "The DFT code and BoltzTraP2 26.3.1", "known_error": "In our tests on 28 metals, its plasma frequencies missed the measured ones by 13% in the median and were mostly too high, most of all in the magnets Fe and FeSn, at 1.7 and 2.6 times the measured."}, "notes": ["BoltzTraP2 interpolated the bands from 1392 irreducible k-points. The sums over the Fermi surface are at 300 K, without spin–orbit coupling. The plasma frequency is Drude's, unscreened. All electrons are taken to have one mean free path λ, which isn't calculated. Correlations that make electrons heavier are left out."], "structure": {"cell": {"a": 9.736, "b": 5.623, "c": 11.722, "beta": 106.08}, "sites": [["Ti", "8f", 0.1158, 0.0791, 0.0976], ["Ti", "8f", 0.2154, 0.0855, 0.4023], ["Ta", "8f", 0.0532, 0.4148, 0.904], ["C", "4c", 0.25, 0.25, 0], ["C", "8f", 0.084, 0.2479, 0.5], ["S", "4e", 0, 0.9217, 0.25], ["S", "8f", 0.1692, 0.4142, 0.2501]], "relaxed_in": "r²SCAN", "starting_structure": "a calculated one from the Open Quantum Materials Database"}, "values": {"plasma_frequency_eV": 4.14, "rms_fermi_velocity_1e5_m_per_s": 4.8, "resistivity_times_mean_free_path_1e-16_ohm_m2": 14.5, "lowest_plasma_frequency_eV": 3.05, "highest_plasma_frequency_eV": 4.6, "resistivity_times_mean_free_path_along_best_axis_1e-16_ohm_m2": 11.9, "resistivity_times_mean_free_path_along_worst_axis_1e-16_ohm_m2": 25.5}, "ground_state": {"method": "r²SCAN", "program": "dft", "energy_above_hull_meV_per_atom": 0, "magnetic_order": "none"}, "notes_on_the_results": {"notes": ["The plasma frequency is 4.60 eV along a, 4.58 along b and 3.05 normal to the ab plane, with a root mean square of 4.14. On their own k-mesh, these sums have 0.37 states per eV and atom at the Fermi level.", "The resistivity times λ is 11.9 × 10⁻¹⁶ Ω m² along a, 11.9 along b and 25.5 normal to the ab plane, with a harmonic mean of 14.5."]}, "run_times": {"this_property": ["r²SCAN single point with band energies, 8 runs (24 atoms, 144 k-points): from 18 s (bands at 72 k-points) to 62 s (bands at 696 k-points) on 16 vCPUs (AMD EPYC), summing to 6.3 min.", "BoltzTraP2, band interpolation and Boltzmann transport, 4 runs (24 atoms): from 3 s (8 bands, 72 irreducible k-points) to 9 s (9 bands, 1,392 irreducible k-points) on 4 vCPUs (Intel Xeon), summing to 19 s.", "Together these used 1.7 vCPU-hours."]}}